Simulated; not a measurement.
{"formula": "MgTiAu2", "space_group": "Pmmm", "property": "relaxed structure and formation energy", "method": {"name": "r²SCAN", "program": "our DFT code", "known_error": "On alloys and other crystals with few anions or none in our tests, it missed measured formation enthalpies by 0.05 eV per atom and volumes by 1.5% on average. Its competing phases and elements may have used any of our builds. Put on one zero, their energies agreed within 0.13 meV per atom in nine of ten, but about one magnetic run in fifty ended in another state."}, "notes": ["A learned potential took the relaxation's first steps, and DFT finished it. No distortion of lower symmetry was looked for, except any that an order of spins or orbitals brings, so the crystal may be unstable against one.", "The values with spin–orbit coupling rest on a further run, with no atom moved and the spins started along c. All the others leave it out. In our tests on six compounds, our DFT code and VASP differed by 0.01 eV per atom on average in the coupling's effect on the formation energy.", "The hull is built from a list of measured and predicted phases of these elements, in the same method. Most of those were relaxed by a learned potential and then loosely by DFT, which in a few left the potential's cell as it was.", "In our tests the cohesive energies of 22 transition metals missed by 0.4 eV per atom on average, and a compound carries its elements' errors in proportion.", "The states at the Fermi level are averaged over about 0.1 eV.", "A label such as Au1 counts that element's sites, in the structure's order.", "The formation energy is relative to hcp Mg, ω-Ti (lower in r²SCAN than its usual form) and fcc Au.", "r²SCAN can give a metal moments that are too large, or that the real one lacks, and can choose the wrong order."], "caution": "Some of these results are doubtful; see the notes after them.", "values": {"formation_energy_eV_per_atom": -0.521, "energy_above_hull_meV_per_atom": 22, "cohesive_energy_eV_per_atom": 3.83, "band_gap_eV": 0.0, "states_at_fermi_level_per_eV_per_atom": 0.52, "unenhanced_sommerfeld_coefficient_mJ_per_K2_per_mol_of_atoms": 1.21, "density_g_per_cm3": 11.24, "volume_Å3_per_atom": 17.22, "magnetic_order": "ferromagnetic", "kind_of_order_is_decided_in_this_method": false, "net_moment_μB_per_formula_unit": 0.99, "formation_energy_with_spin_orbit_eV_per_atom": -0.546, "band_gap_with_spin_orbit_eV": 0.0, "states_at_fermi_level_with_spin_orbit_per_eV_per_atom": 0.51, "dimensions_of_bonding": 3, "is_polar": false, "nearest_neighbours_Å": {"Mg–Au": 2.8, "Ti–Ti": 2.81, "Ti–Au": 2.82}, "neighbours": {"Mg": "8 Au (4 at 2.80 and 4 at 2.90 Å) and 3 Mg (1 at 2.98 and 2 at 3.10 Å)", "Ti": "3 Ti (1 at 2.81 and 2 at 3.10 Å) and 8 Au at 2.82 Å", "Au1": "4 Ti at 2.82 Å, 4 Mg at 2.90 Å and 5 Au (3 at 3.10 and 2 at 3.20 Å)", "Au2": "4 Mg at 2.80 Å, 4 Ti at 2.82 Å and 5 Au (2 at 3.10, 2 at 3.20 and 1 at 3.22 Å)"}, "shortest_distances_of_other_pairs_Å": {"Mg–Ti": 3.51}, "lowest_mixture_of_other_formulas": [{"formula": "MgAu", "space_group": "Pm-3m", "share_of_atoms": 0.5, "formation_energy_eV_per_atom": -0.61, "structure_is_from": "the Materials Project"}, {"formula": "TiAu", "space_group": "Pmma", "share_of_atoms": 0.5, "formation_energy_eV_per_atom": -0.478, "structure_is_from": "the Materials Project"}], "energy_above_that_mixture_meV_per_atom": 22}, "structure": {"cell": {"a": 3.1, "b": 6.357, "c": 6.989}, "sites": [["Mg", "2m", 0, 0.2345, 0], ["Ti", "2n", 0, 0.279, 0.5], ["Au", "2s", 0.5, 0, 0.2782], ["Au", "2t", 0.5, 0.5, 0.2302]], "relaxed_in": "r²SCAN", "before_relaxation": {"source": "a calculated one from the Alexandria database", "space_group": "P4/mmm", "cell": {"a": 3.147, "c": 7.145}, "sites": [["Mg", "1a", 0, 0, 0], ["Ti", "1b", 0, 0, 0.5], ["Au", "2h", 0.5, 0.5, 0.2544]]}}, "notes_on_the_results": {"notes": ["The crystal's relaxation began in space group P4/mmm with 4 atoms in the primitive cell, and didn't keep that symmetry.", "Another structure of this formula, one built by analogy with a form of MgHfAu₂, in space group Fm-3m, lies 19 meV per atom above the crystal.", "The magnetic order is undecided, since the lowest states are too close to rank with confidence."]}, "run_times": {"relaxation_and_ground_state": ["The learned potential PET-MAD, first guess at the structure, which DFT may not use (4 atoms): 12 s on 4 vCPUs (Intel Xeon).", "Our DFT code, r²SCAN single point, 9 runs: from 6 s (4 atoms, 486 k-points, spin-polarised, light settings) to 21 s (8 atoms, 256 k-points, spin-polarised, light settings) on 4 vCPUs, summing to 1.8 min.", "Our DFT code, r²SCAN single point, 7 runs (spin-polarised): from 9 s (16 atoms, 128 k-points, light settings) to 42 s (16 atoms, 768 k-points) on 16 vCPUs (AMD EPYC), summing to 2.4 min.", "Our DFT code, r²SCAN relaxation (4 atoms, 576 k-points, spin-polarised, 6 steps): 19 s on 4 vCPUs (AMD EPYC).", "Our DFT code, r²SCAN relaxation, 3 runs (spin-polarised): from 15 s (4 atoms, 3,072 k-points, 7 steps) to 83 s (16 atoms, 768 k-points, 5 steps) on 16 vCPUs (AMD EPYC), summing to 2.3 min.", "Our DFT code, r²SCAN single point with band energies (8 atoms, 660 k-points, bands at 286 k-points, spin-polarised): 14 s on 16 vCPUs (AMD EPYC).", "Our DFT code, r²SCAN single point with density of states (8 atoms, 180 k-points, 1,440-point k-mesh for the density of states, spin-polarised): 12 s on 16 vCPUs (AMD EPYC).", "Our DFT code, r²SCAN+SOC single point with density of states (8 atoms, 180 k-points, 1,440-point k-mesh for the density of states): 27 s on 16 vCPUs (AMD EPYC).", "Together these used 98 vCPU-minutes."]}}